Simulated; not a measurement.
{"formula": "SrNb2V2O11", "space_group": "R-3m", "property": "electronic permittivity and Born charges", "method": {"name": "HSE06 perturbation theory, with the ions held, on the structure from r²SCAN", "program": "dft", "known_error": "In our tests of HSE06 on 19 crystals without moments, the electronic permittivity was typically 2% from the measured one, and at worst 35% too low."}, "notes": ["The indices and the reflectance, at normal incidence, hold well below the gap and above the vibrations, and the polarisability is by Clausius and Mossotti's relation. A single permittivity is a mean over directions, and the single index and the reflectance follow from the mean electronic permittivity. The principal indices are listed lowest first, and the birefringence is their spread.", "Tensors have x along a and y in the plane of a and b, and a Born tensor is that of the atom at its site's listed position, with a row for each direction of the field. An element's sites are numbered in the structure's order.", "The remaining notes are on the crystal's structure and ground state.", "In our tests on thirteen oxides of pentavalent V, the gap in r²SCAN was from 13% narrower than the measured one to 30% wider, and more often wider."], "caution": "Some of these results are doubtful; see the notes after them.", "values": {"electronic_permittivity": 4.18, "refractive_index": 2.04, "principal_refractive_indices": [1.959, 2.085, 2.085], "birefringence": 0.126, "reflectance_below_the_gap": 0.118, "electronic_polarisability_Å3_per_formula_unit": 29.5, "electronic_permittivity_tensor": [[4.35, 0, 0], [0, 4.35, 0], [0, 0, 3.84]], "born_charges_e": [{"site": "Sr", "mean": 2.65, "tensor": [[2.48, 0, 0], [0, 2.48, 0], [0, 0, 3.0]]}, {"site": "Nb", "mean": 8.87, "tensor": [[9.47, 0, 0], [0, 9.47, 0], [0, 0, 7.67]]}, {"site": "V", "mean": 4.56, "tensor": [[4.93, 0, 0], [0, 4.93, 0], [0, 0, 3.83]]}, {"site": "O1", "mean": -1.53, "tensor": [[-0.83, 0, 0], [0, -0.83, 0], [0, 0, -2.92]]}, {"site": "O2", "mean": -3.36, "tensor": [[-1.24, 0, 0], [0, -6.36, 3.16], [0, 2.24, -2.47]]}, {"site": "O3", "mean": -2.73, "tensor": [[-4.06, 1.77, 1.67], [1.77, -2.02, -0.96], [1.3, -0.75, -2.12]]}]}, "structure": {"cell": {"a": 5.548, "c": 26.999}, "sites": [["Sr", "3a", 0, 0, 0], ["Nb", "6c", 0, 0, 0.1289], ["V", "6c", 0, 0, 0.3929], ["O", "6c", 0, 0, 0.3325], ["O", "9d", 0.5, 0, 0.5], ["O", "18h", 0.1607, 0.8393, 0.0787]], "relaxed_in": "r²SCAN", "starting_structure": "a calculated one, made by putting other elements into a structure from the Materials Project or the Crystallography Open Database and relaxing it with the learned potential PET-OMat"}, "ground_state": {"method": "r²SCAN", "program": "dft", "energy_above_hull_meV_per_atom": 5, "magnetic_order": "none"}, "notes_on_the_results": {"notes": ["The structure's stability wasn't tested in HSE06. In r²SCAN a vibration at Γ is imaginary, at 69i cm⁻¹."]}, "run_times": {"this_property": ["HSE06 single point (16 atoms, 25 k-points): 8 s on 16 vCPUs (AMD EPYC).", "HSE06 DFPT permittivity and Born charges with their ground state (16 atoms, 25 k-points, further k-points of its own for the field's response): 95 s on 16 vCPUs (Intel Xeon).", "Together these used 27 vCPU-minutes."]}}